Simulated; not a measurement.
{"formula": "Rb2CaCdBr6", "space_group": "P2_1/c", "property": "Bader charges", "method": {"name": "r²SCAN+rVV10, with Bader's analysis of the density", "program": "our DFT code", "known_error": "In our tests on over 100 crystals, our DFT code's and VASP's mean charges of an element differed by 0.01 e in the median, and by about 0.3 e at most, in perchlorates, where our DFT code's match a calculation with all the electrons."}, "notes": ["A Bader charge is not an oxidation state: in a salt it's usually smaller, and in an alloy it also counts how the atoms share the space.", "Our own script averages the atoms' charges, and gives any maximum of the density on a bond between two like atoms of a non-metal or metalloid to those atoms.", "The remaining notes are on the crystal's structure and ground state.", "The gap of a halide in r²SCAN+rVV10 is typically 25 to 35% too narrow, by our tests."], "structure": {"cell": {"a": 7.579, "b": 7.88, "c": 13.331, "beta": 124.41}, "sites": [["Rb", "4e", 0.2729, 0.068, 0.7511], ["Ca", "2a", 0, 0, 0], ["Cd", "2d", 0.5, 0, 0.5], ["Br", "4e", 0.1786, 0.0062, 0.2546], ["Br", "4e", 0.2385, 0.6949, 0.0378], ["Br", "4e", 0.3458, 0.204, 0.0378]], "relaxed_in": "r²SCAN+rVV10", "starting_structure": "a calculated one from the Alexandria database"}, "values": {"mean_charges_e": {"Rb": 0.86, "Ca": 1.56, "Cd": 1.12, "Br": -0.73}, "mean_basin_volumes_Å3": {"Rb": 28.8, "Ca": 13.6, "Cd": 16.8, "Br": 40.0}}, "ground_state": {"method": "r²SCAN+rVV10", "program": "our DFT code", "energy_above_hull_meV_per_atom": 20, "magnetic_order": "none"}, "run_times": {"this_property": ["Our DFT code, r²SCAN+rVV10 single point with Bader charges (20 atoms, 75 k-points): 25 s on 16 vCPUs (Intel Xeon)."]}}